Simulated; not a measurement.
{"formula": "EuS", "space_group": "Fm-3m", "property": "relaxed structure and ground state", "method": {"name": "rVV10", "program": "VASP 6.6.1", "in_general": "The crystal is relaxed with density functional theory in VASP, a plane-wave PAW code, using rVV10, a nonlocal van der Waals functional, with spin. DFT starts from a learned potential's guess (PET-MAD or PET-OMat) where that lies near the starting structure, and from the starting structure too where the guess goes far. A few collinear magnetic orders are tried wherever a moment survives, and the relaxation keeps the starting symmetry unless such an order lowers it. All this is at 0 K, for perfectly ordered crystals, without zero-point energy, spin–orbit coupling or a Hubbard U. VASP gives the energies, forces and stresses, and our own optimiser moves the atoms and the cell, with the stress corrected for the finite cutoff.", "caveats": ["The ground state's runs didn't search the filling of the open d or f shell, so a state of lower energy, perhaps with a gap, may have been missed."]}, "caution": "Some of these results are doubtful; see the notes after them.", "values": {"volume_Å3_per_atom": 25.0, "density_g_per_cm3": 6.11, "formation_energy_eV_per_atom": -2.277, "band_gap_eV": 0.0, "magnetic_order": "ferromagnetic", "net_spin_moment_μB_per_formula_unit": 6.94, "largest_atomic_spin_moment_μB": 6.69}, "structure": {"cell": {"a": 5.848}, "sites": [["Eu", "4a", 0, 0, 0], ["S", "4b", 0.5, 0.5, 0.5]], "relaxed_in": "rVV10", "starting_structure": "a measured one from the Crystallography Open Database", "before_relaxation": {"space_group": "Fm-3m", "cell": {"a": 5.969}, "sites": [["Eu", "4a", 0, 0, 0], ["S", "4b", 0.5, 0.5, 0.5]]}}, "measured": ["Measured at an unlisted temperature: a = 5.969 Å (Nowacki, Zeitschrift für Kristallographie, 1938; COD 8104348). Cells that old were often given in kX units, and so may be 0.2% too short. The relaxed volume is 6.0% smaller."], "notes_on_the_results": {"notes": ["Relaxed EuS: space group Fm-3m, 2 atoms in the primitive cell, 25.00 Å³ per atom, 6.11 g/cm³", "Neighbours: Eu has 6 S at 2.92 Å [EuS₆ octahedron]. S has 6 Eu at 2.92 Å.", "Formation energy: −2.277 eV per atom, from bcc Eu (space group Im-3m, antiferromagnetic in rVV10) and orthorhombic S₈ (space group Fddd).", "Magnetism: ferromagnetic, with a net moment of 6.94 μB per formula unit (μ₀M = 1.617 T). The pairs that S bridges at over 140° are Eu–S–Eu at 5.85 Å (180°). The moments within atomic spheres, whose radii are about 0.4 of each atom's shortest bond and so grow with it, are Eu 6.69, S −0.04 μB.", "This is the lowest state found from five collinear starts. On the structure relaxed from parallel spins, rougher runs with fewer k-points give the states these energies in meV per Eu, by the share of Eu–Eu pairs that are opposed: parallel, 0; 1/3 at 4.13 Å and 1/3 at 5.85 Å, +11.9; 2/3 at 4.13 Å and none at 5.85 Å, +19.4; half at 4.13 Å and all at 5.85 Å, +27. With each relaxed and with the full k-points, the best other state of short period lies 18.8 meV per Eu higher. An order that turns over less often, as with two layers up and two down, or unevenly, as with one spin in four, lies closer to parallel spins, at +11.5 meV per Eu with the full k-points, but isn't counted as the best other state. The list leaves out further states, from +28 up.", "Band gap (rVV10): none, as the valence and conduction bands overlap, by at least 0.52 eV. The density of states at the Fermi level, averaged over about 0.1 eV, is 0.68 per eV per atom. Its spin polarisation is 81%, in favour of the majority spin. But rVV10 puts europium's filled 4f states too high, which often closes a gap, and makes what is said of the two spins unreliable. The electrons here nearly fill whole bands, so the real crystal may well be a semiconductor."], "on_the_method": {"caveats": ["The density of states at the Fermi level, averaged over about 0.1 eV, is 0.68 per eV per atom. Its spin polarisation is 81%, in favour of the majority spin. But rVV10 puts europium's filled 4f states too high, which often closes a gap, and makes what is said of the two spins unreliable."]}}, "run_times": {"this_calculation": ["VASP, rVV10 single point, 8 runs (spin-polarised): from 14 s (2 atoms, 5×5×5 k-mesh, light settings) to 3.9 min (8 atoms, 864 k-points) on 16 vCPUs (AMD EPYC), summing to 11 min.", "The learned potential PET-OMat, finite-difference Hessian to precondition DFT's relaxation, 5 runs: from 7 s (2 atoms) to 8 s (8 atoms) on 4 vCPUs (AMD EPYC), summing to 38 s.", "VASP, rVV10 relaxation, 5 runs (spin-polarised, 3 steps): from 70 s (2 atoms, 1,024 k-points) to 17 min (8 atoms, 864 k-points) on 16 vCPUs, summing to 29 min.", "VASP, rVV10 single point with band energies (2 atoms, 3,456 k-points, bands at 96 k-points, spin-polarised): 72 s on 16 vCPUs (AMD EPYC).", "Together these used 11 vCPU-hours."]}}